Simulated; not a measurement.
{"material": "amorphous Si₆₇H₂₃N₁₀ at 2.330 g/cm³", "family": "covalent amorphous films", "design": {"base": "Si", "second": "N", "second_percent": 10, "third": "H", "third_percent": 23, "fourth": null, "fourth_percent": 0, "packing": 101}, "nominal_atomic_percent": {"H": 23.0, "N": 10.0, "Si": 67.0}, "method": "One cell of this glass, which learned potentials quenched from the melt and DFT then relaxed. One cell's values scatter about the glass's. Springs hindered gas molecules from forming while it was hot, and where there is Si they also hinder any O from bonding to C or H. The density is an input. So fast a quench leaves far more dangling bonds than a real film has, and the composition may really crystallise or unmix. VASP then calculated the cells in r²SCAN+rVV10 at one k-point, without spin. A learned potential proposes how the ions follow a strain or a field, and directions in which it slides are pinned. That can leave one cell's modulus a fifth too high. The moduli are Voigt's averages, an upper bound. Neighbours are counted within 0.4 Å of the sum of their covalent radii but not across four-membered rings, and their means are over the atoms other than hydrogen. The mean bond length averages each kind of bond's median, and leaves out bonds to hydrogen. The formation energy is from the elements' crystals and molecules, with no correction. The electrons' responses are plain r²SCAN's. The spectrum is of independent electrons on a finer mesh, with the empty bands raised by HSE06's shift. The index is at 633 nm, from ε∞ in a finite field, with that spectrum's dispersion.", "check_against_measurements": {"summary": "Against measurements on deposited films, at their measured densities, this method's mean error, and its root-mean-square error in a change, were: Young's modulus 15% high and 31% (9 cases, and 4 with no value); index 31% high and 76% (10 cases, and 7 with no value); dielectric constant κ 4% low and 23% (13 cases, and 1 with no value). Over amorphous materials of all sorts, they were 1% high and 2% for 50 bond lengths, and 1% high and 13% for 53 coordination numbers. The index did no better than predicting no change. No formation energy or thermal conductivity was compared.", "properties": {"Young's modulus": {"bar": "missed, with an error in a change of 31%, against a bar of 22% and 143% for predicting no change", "least_change_taken_as_resolved": "37%"}, "dielectric constant κ": {"bar": "missed, with an error in a change of 23%, against a bar of 15% and 40% for predicting no change", "least_change_taken_as_resolved": "27%"}, "mean bond length": {"bar": "missed, with an error in a change of 2.7% among films, against a bar of 2% and 22% for predicting no change", "least_change_taken_as_resolved": "4%"}, "mean coordination number": {"bar": "missed, with an error in a change of 13% (15% among films), against a bar of 10% and 69% for predicting no change", "least_change_taken_as_resolved": "17%"}}, "failed": {"refractive index": "an error in a change of 76%, against a bar of 3.5% and 18% for predicting no change"}}, "atoms_in_the_cell": {"H": 28, "N": 12, "Si": 81}, "density_g_per_cm3": 2.33, "youngs_modulus_gpa": 98.729, "mean_coordination": 3.839, "mean_bond_length_angstrom": 2.213, "formation_energy_ev_per_atom": 0.06, "pressure_gpa": 2.914, "bulk_modulus_gpa": 72.312, "shear_modulus_gpa": 38.795, "failures": [], "structure_from_the_learned_potential": {"cubic_cell_side_angstrom": 12.076, "positions_angstrom": {"H": [[3.784, 5.829, 6.042], [11.383, 7.935, 2.211], [11.348, 3.185, 10.943], [1.963, 6.818, 10.947], [0.14, 11.037, 6.895], [5.107, 7.561, 1.634], [2.007, 11.594, 7.82], [11.4, 5.343, 4.266], [9.214, 4.984, 4.222], [4.874, 0.769, 6.5], [4.177, 2.361, 10.736], [6.325, 3.413, 1.553], [2.833, 9.903, 2.222], [5.578, 5.493, 2.699], [10.199, 8.159, 0.279], [0.327, 9.031, 0.531], [0.268, 1.222, 7.257], [7.646, 4.68, 2.745], [2.93, 8.075, 0.749], [0.347, 6.693, 0.538], [9.358, 2.538, 12.043], [4.013, 11.754, 4.412], [0.559, 3.129, 0.647], [1.72, 9.73, 11.417], [11.577, 5.55, 1.855], [6.322, 3.549, 3.972], [0.62, 1.211, 8.669], [4.085, 1.931, 0.5]], "N": [[1.293, 3.995, 3.127], [1.571, 11.856, 3.477], [2.435, 1.126, 5.807], [4.308, 3.308, 6.503], [1.617, 2.745, 10.419], [2.976, 6.189, 2.557], [1.332, 11.659, 1.018], [2.752, 4.255, 0.519], [3.99, 3.42, 2.741], [2.287, 10.25, 5.62], [3.346, 1.525, 8.462], [1.998, 12.071, 10.357]], "Si": [[11.623, 7.756, 6.963], [0.796, 5.116, 4.394], [1.15, 4.165, 6.482], [8.659, 1.8, 9.663], [9.789, 0.134, 6.942], [7.715, 0.724, 7.816], [3.842, 1.839, 1.967], [6.515, 5.81, 5.658], [11.288, 1.46, 4.477], [5.976, 3.789, 6.701], [9.32, 5.353, 10.617], [1.328, 3.87, 11.694], [1.406, 10.307, 7.084], [10.445, 11.274, 4.919], [1.478, 10.511, 2.374], [3.767, 1.696, 6.772], [0.07, 2.733, 2.708], [7.419, 2.079, 5.961], [7.88, 9.335, 6.283], [4.568, 10.177, 8.614], [3.106, 8.705, 5.23], [3.804, 6.963, 1.205], [7.558, 5.946, 11.984], [2.603, 11.783, 4.828], [10.256, 3.692, 11.819], [1.99, 7.057, 3.773], [3.327, 4.695, 6.91], [6.931, 1.95, 11.222], [2.228, 11.079, 11.743], [7.507, 0.99, 1.101], [2.707, 4.478, 2.266], [11.107, 9.269, 11.947], [7.457, 6.854, 8.893], [0.756, 1.245, 10.122], [8.816, 5.709, 5.465], [6.096, 10.636, 5.688], [10.635, 4.41, 1.863], [4.473, 10.486, 12.067], [3.845, 5.073, 9.221], [11.732, 5.492, 7.64], [3.036, 11.977, 8.991], [0.853, 1.858, 6.062], [5.051, 9.208, 4.142], [6.001, 7.104, 3.823], [7.916, 10.13, 11.793], [9.666, 0.762, 1.882], [9.757, 2.338, 5.979], [11.152, 6.411, 9.736], [6.297, 4.71, 8.943], [6.26, 11.731, 11.163], [11.244, 9.028, 5.016], [9.815, 4.38, 7.046], [11.435, 9.062, 9.65], [5.402, 10.305, 2.134], [9.204, 7.958, 4.944], [8.568, 5.579, 2.009], [10.561, 0.589, 10.484], [1.259, 8.488, 8.487], [6.621, 11.115, 8.909], [4.21, 8.288, 7.267], [3.224, 7.372, 9.169], [10.565, 11.099, 8.807], [8.581, 9.918, 8.452], [0.698, 6.097, 11.31], [6.417, 7.666, 7.018], [4.026, 5.148, 11.759], [7.672, 9.736, 2.005], [8.074, 7.653, 2.953], [6.894, 0.364, 4.474], [8.601, 3.992, 8.939], [6.136, 4.185, 11.278], [4.693, 8.729, 10.523], [0.328, 8.569, 3.078], [8.691, 11.375, 3.402], [5.623, 3.962, 2.736], [3.209, 2.777, 9.694], [5.697, 0.525, 2.521], [9.693, 7.827, 8.441], [1.626, 0.939, 2.14], [9.96, 11.271, 0.152], [6.95, 8.01, 10.887]]}}, "structure_relaxed_by_dft": {"cubic_cell_side_angstrom": 12.076, "positions_angstrom": {"H": [[3.741, 5.704, 5.639], [11.323, 7.927, 2.202], [11.171, 3.035, 11.081], [2.013, 6.866, 10.862], [0.13, 11.108, 6.912], [5.238, 7.411, 1.735], [2.003, 11.648, 7.782], [11.371, 5.33, 4.222], [9.214, 4.98, 4.248], [4.89, 0.741, 6.487], [4.209, 2.487, 10.66], [6.449, 3.234, 1.752], [2.796, 9.892, 2.223], [5.624, 5.434, 2.634], [10.141, 8.202, 0.26], [0.297, 9.018, 0.517], [0.248, 1.198, 7.192], [7.667, 4.686, 2.786], [3.08, 8.041, 0.862], [0.495, 6.754, 0.565], [9.043, 2.681, 0.063], [4.008, 11.726, 4.36], [0.463, 3.218, 0.598], [1.693, 9.742, 11.342], [11.601, 5.55, 1.736], [6.301, 3.672, 4.111], [0.662, 1.29, 8.643], [4.085, 1.929, 0.458]], "N": [[1.303, 3.982, 3.17], [1.546, 11.869, 3.448], [2.449, 1.11, 5.772], [4.33, 3.272, 6.396], [1.642, 2.802, 10.421], [3.02, 6.148, 2.644], [1.321, 11.648, 0.989], [2.739, 4.223, 0.609], [4.032, 3.362, 2.759], [2.243, 10.25, 5.589], [3.357, 1.552, 8.424], [2.023, 0.032, 10.326]], "Si": [[11.665, 7.758, 6.989], [0.763, 5.106, 4.417], [1.164, 4.138, 6.482], [8.686, 1.769, 9.664], [9.838, 0.144, 6.958], [7.744, 0.685, 7.806], [3.854, 1.814, 1.929], [6.52, 5.775, 5.698], [11.298, 1.436, 4.419], [5.984, 3.722, 6.719], [9.288, 5.346, 10.607], [1.361, 3.91, 11.715], [1.381, 10.34, 7.066], [10.467, 11.245, 4.952], [1.442, 10.506, 2.354], [3.785, 1.688, 6.729], [0.097, 2.741, 2.692], [7.451, 2.059, 5.948], [7.815, 9.334, 6.304], [4.557, 10.197, 8.537], [3.054, 8.689, 5.22], [3.9, 6.876, 1.296], [7.551, 5.992, 11.967], [2.6, 11.775, 4.786], [10.109, 3.679, 11.892], [1.974, 7.03, 3.792], [3.375, 4.718, 6.716], [6.98, 1.957, 11.275], [2.221, 11.083, 11.702], [7.54, 0.954, 1.14], [2.74, 4.439, 2.341], [11.077, 9.306, 11.942], [7.432, 6.861, 8.956], [0.799, 1.301, 10.097], [8.824, 5.71, 5.491], [6.018, 10.639, 5.715], [10.636, 4.433, 1.886], [4.455, 10.488, 12.07], [3.822, 5.123, 9.012], [11.768, 5.474, 7.66], [3.044, 12.004, 8.948], [0.862, 1.843, 6.021], [5.006, 9.201, 4.138], [6.081, 7.156, 3.904], [7.908, 10.237, 11.851], [9.694, 0.714, 1.968], [9.8, 2.321, 5.981], [11.174, 6.343, 9.769], [6.266, 4.665, 8.953], [6.205, 11.783, 11.15], [11.281, 8.993, 5.021], [9.835, 4.374, 7.061], [11.421, 9.106, 9.64], [5.397, 10.282, 2.139], [9.196, 7.979, 5.011], [8.545, 5.591, 2.004], [10.618, 0.629, 10.488], [1.271, 8.562, 8.511], [6.595, 11.121, 8.917], [4.168, 8.279, 7.251], [3.189, 7.371, 9.158], [10.503, 11.106, 8.836], [8.535, 9.88, 8.493], [0.777, 6.15, 11.318], [6.393, 7.64, 7.048], [4.021, 5.117, 11.809], [7.689, 9.75, 2.049], [8.14, 7.674, 2.967], [6.859, 0.341, 4.497], [8.578, 3.961, 8.937], [6.117, 4.176, 11.281], [4.647, 8.772, 10.491], [0.312, 8.534, 3.039], [8.678, 11.356, 3.473], [5.655, 3.929, 2.798], [3.225, 2.865, 9.614], [5.694, 0.493, 2.518], [9.718, 7.787, 8.468], [1.621, 0.941, 2.1], [9.99, 11.34, 0.161], [6.915, 8.099, 10.903]]}}, "run_times": ["melt and quenches on learned NEPs in LAMMPS, and an anneal on PET-MAD-S 1.6, 6 runs (116 to 121 atoms): 4,303 to 4,637 s each on 4 vCPUs (AMD EPYC).", "r²SCAN+rVV10 relaxation in VASP, 6 runs (116 to 121 atoms): 503 to 1,344 s each on 16 vCPUs (AMD EPYC).", "r²SCAN response to a field in VASP, with no result, 2 runs: 96 to 103 s each on 16 vCPUs (AMD EPYC, Intel Xeon).", "r²SCAN+rVV10 elastic constants in VASP, 6 runs (116 to 121 atoms): 843 to 1,782 s each on 16 vCPUs (AMD EPYC, Intel Xeon).", "HSE06 levels in VASP, 4 runs (116 to 121 atoms): 89 to 127 s each on 16 vCPUs (AMD EPYC).", "r²SCAN optical spectrum in VASP, 4 runs (116 to 121 atoms): 539 to 863 s each on 16 vCPUs (AMD EPYC).", "r²SCAN response to a field in VASP, 2 runs (121 atoms): 820 to 2,437 s each on 16 vCPUs (Intel Xeon).", "r²SCAN+rVV10 force constants in VASP, 2 runs (121 atoms): 542 to 817 s each on 16 vCPUs (AMD EPYC, Intel Xeon)."]}